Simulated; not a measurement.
{"step": "NH3* + I* → NH2* + HI*", "face": "ZrSi₂(021)", "about": "Part of a network of reactions for the thermal atomic layer deposition of ZrSi2 on itself. The slab was cut from the crystal at rev-vdW-DF2's lattice (a = 3.698, b = 14.789, c = 3.674 Å), and is 8.9 Å thick, with its lowest 56% of atoms held and Si outermost. In rev-vdW-DF2 it had the lowest surface energy, by only 2.8%, of 36 endings of 9 low-index faces that aren't polar, each in its smallest cell, at chemical potentials midway between those of the film's equilibria with its two neighbouring solids. In rev-vdW-DF2's tests of this slab with Cl, CO and an adatom, a finer k-mesh than the energies' moved an energy of adsorption by up to 0.02 eV (1.3%), a wider cell (where the site was the same) by 0.03 eV (2.3%), and more held layers by 0.10 eV (7.1%), where the percentages are of those energies' mean size. By rev-vdW-DF2's static energies this ending would take up more Si even at the film's Si-poor limit, so a lone fragment here binds to a face that would probably be partly covered.", "method": "Plane-wave PAW DFT in our DFT code. rev-vdW-DF2 made the structures and vibrations, from starts that learned potentials proposed, and r²SCAN+rVV10, optB88-vdW and RPBE are single points on those structures. optB88-vdW is close kin to rev-vdW-DF2, so their agreement shows little, and RPBE has no dispersion, so it binds large fragments too weakly. A star marks what is adsorbed. Each fragment is alone in its cell on a clean face, where a film that grows is crowded and rough. Energies are electronic, with no zero-point energy unless they say so. The slab is Zr18Si36, with its lowest 30 atoms held, in a cell of 0.92 nm² by 27.5 Å, with a dipole correction. Its k-mesh is 2×2 shifted for structures and 3×3 for energies, which are extrapolated from a Gaussian smearing of 0.2 eV. Each energy had a search for lower electronic states. rev-vdW-DF2's also tested for a magnet, and the other methods have spin only where it found one. Wavenumbers are with the slab held still, so by the reduced mass the stretch of a bond to one of its atoms is too low, by up to about half where that atom is much the lighter. Reactants and products are each at their lowest found, and apart, from runs that aren't among those timed here. Atoms count as bonded within 1.22 times the sum of their covalent radii plus 0.1 Å, and hollows of different stacking aren't told apart.", "search": "The learned potential PET-MAD began 18 scans and 40 guesses with the bonds half made, and refined the lowest, which it also tried at 24 other places. Another learned potential climbed from 32 copies of the lowest tops. DFT tried 2 of the lowest paths, and a lower one may exist. Moves between sites and conformers are taken to be faster than the step. One calculator jumped between all these structures, which is the likely cause of any warning on its trajectory's energy.", "known_errors": ["Against 15 barriers of small molecules on Ru, Rh, Ir and NiAl, derived from measurements (three are those of functionals that match molecular beams, one of them RPBE), the mean absolute error was 0.41 eV (46% of the mean size) in rev-vdW-DF2, 0.50 (55%) in r²SCAN+rVV10, 0.35 (39%) in optB88-vdW and 0.16 (18%) in RPBE. On average rev-vdW-DF2 put the 7 from the gas 0.56 eV (77%) too low, the 5 splittings on the surface 0.29 eV (31%) too low and the 3 recombinations 0.28 eV (22%) too high. In rev-vdW-DF2, 29 differences between them of over 0.2 eV (0.87 on average) were 58% off, and 86% had the right sign. So rev-vdW-DF2 missed our pass mark (0.2 eV and 25%, with differences under 50% off and 85% right in sign). RPBE met it. Trends between faces are barely tested. No measured case had a halogen, a precursor or a large ligand, or was on Mo or a silicide.", "A random 162 steps were searched again on PET-MAD alone, about three times as hard and from another seed. In rev-vdW-DF2 its top was over 0.1 eV lower (about 14% of a typical barrier) in 24, and that much higher in 11. Only 10 of the lower ones were converged saddles that lead to the products, and those were at most 0.5 eV lower.", "As a test of the program alone, VASP made r²SCAN+rVV10 single points on the same structures for 1099 steps of smaller fragments without spin. Its barriers differed from our DFT code's by a mean 0.004 eV (0.6% of their mean size), and by at most 0.03."], "outcome": "The top is a saddle that was converged on DFT's forces, with a negative curvature along its mode. DFT relaxations from its two sides gave the structures before and after it. Those could stop at 0.05 eV/Å, so either may be a shelf and no true minimum.", "top_above_the_reactants_eV": {"rev-vdW-DF2": 1.41, "r²SCAN+rVV10": 1.49, "optB88-vdW": 1.41, "RPBE": 1.51, "range": "0.10 eV, 7% of their mean size (0.08 eV without RPBE)"}, "reaction_energy_eV": {"rev-vdW-DF2": 0.88, "r²SCAN+rVV10": 0.96, "optB88-vdW": 0.87, "RPBE": 0.92, "range": "0.09 eV, 10% of their mean size (0.09 eV without RPBE)", "signs": "agree"}, "rates": {"about": "By transition-state theory, at kT/h over the highest in free energy of the top and the two sides, with no tunnelling, diffusion or count of equivalent paths. Where two fragments meet, a constant is per site, and is to be multiplied by both coverages. The adsorbate's atoms vibrate harmonically on a rigid slab, with imaginary modes and those under 50 cm⁻¹ raised to that, which understates the entropy of what is loosely bound.", "°C": [200, 300, 400], "forward": {"rev-vdW-DF2_zero_point_change_to_the_top_eV": -0.19, "rev-vdW-DF2_prefactor_over_the_top_at_300_°C_per_s": "3.5e+12", "log10_rate_constant_per_s": {"rev-vdW-DF2": [-0.4, 1.9, 3.5], "r²SCAN+rVV10": [-1.3, 1.2, 2.9], "optB88-vdW": [-0.5, 1.8, 3.4], "RPBE": [-1.5, 0.9, 2.7], "range": [1.1, 1.0, 0.8], "range_without_RPBE": [0.9, 0.7, 0.6]}}, "backward": {"rev-vdW-DF2_zero_point_change_to_the_top_eV": -0.03, "rev-vdW-DF2_prefactor_over_the_top_at_300_°C_per_s": "4.4e+12", "log10_rate_constant_per_s": {"rev-vdW-DF2": [7.4, 8.3, 9.0], "r²SCAN+rVV10": [7.4, 8.3, 9.0], "optB88-vdW": [7.2, 8.1, 8.8], "RPBE": [6.7, 7.7, 8.5], "range": [0.7, 0.6, 0.5], "range_without_RPBE": [0.2, 0.2, 0.2]}}}, "in_rev-vdW-DF2": {"apart": {"NH3*": "N to 1 Zr", "I*": "I to 1 Si and 1 Zr", "HI*": "I to 1 Zr", "NH2*": "N to 1 Si and 1 Zr"}, "along_the_path": {"before": {"eV_against_the_top_on_the_structures_mesh": -0.71, "parting_N1–H4_Å": 1.03, "forming_H4–I5_Å": 3.02, "bonded": "N to 1 Si; I to 1 Si and 1 Zr"}, "top": {"eV_against_the_top_on_the_structures_mesh": 0.0, "parting_N1–H4_Å": 1.68, "forming_H4–I5_Å": 1.74, "bonded": "N to 1 Si and 1 Zr; I to 1 Zr"}, "after": {"eV_against_the_top_on_the_structures_mesh": -0.26, "parting_N1–H4_Å": 2.98, "forming_H4–I5_Å": 1.68, "bonded": "N to 1 Si and 1 Zr; I to 1 Zr"}}, "at_the_top": {"bonds_to_the_slab_Å": {"N1–Si(s)": [1.84], "N1–Zr(s)": [2.61], "I5–Zr(s)": [3.26]}, "own_bonds_Å": {"N1–H2": 1.02, "N1–H3": 1.03, "H4–I5": 1.74}, "bader_charge_e": -0.7, "bader_charges_e": {"N1": -1.45, "H2": 0.4, "H3": 0.39, "H4": 0.11, "I5": -0.15}, "work_function_eV": {"clean": 4.95, "with_it": 4.36}, "d_band_centre_of_the_bonded_atoms_when_clean_eV": 1.3, "largest_move_of_a_slab_atom_Å": 0.25, "wavenumbers_cm-1": "407i 42 53 69 158 403 492 559 632 720 868 1331 1467 3280 3426", "structure_Å": "N1 0.00 0.00 0.86; H2 -0.66 -0.56 1.40; H3 -0.03 1.00 1.11; H4 1.41 -0.07 1.77; I5 3.13 0.00 2.06; Zr(s) -1.41 0.88 -1.15; Si(s) 0.84 -0.67 -0.64; Zr(s) 3.57 -0.22 -1.16"}}, "run_times": ["a search for a fragment's poses with the learned potential PET-MAD (58 atoms): 94 s on 16 vCPUs (Intel Xeon).", "a search for a step's saddles with the learned potential PET-MAD (59 atoms): 1,106 s on 16 vCPUs (AMD EPYC).", "rev-vdW-DF2 search for a saddle and its ends in our DFT code, with the learned potential PET-MAD choosing the steps (59 atoms): 855 s on 16 vCPUs (Intel Xeon).", "rev-vdW-DF2 relaxation of a slab in our DFT code (54 atoms): 18 s on 16 vCPUs (AMD EPYC).", "rev-vdW-DF2 single point on a slab in our DFT code, with a search for lower electronic states, 3 runs (54 to 59 atoms): 10 to 330 s each on 16 vCPUs (AMD EPYC, Intel Xeon).", "r²SCAN+rVV10 single point on a slab in our DFT code, with a search for lower electronic states, 2 runs (54 to 59 atoms): 100 to 227 s each on 16 vCPUs (AMD EPYC, Intel Xeon).", "optB88-vdW single point on a slab in our DFT code, with a search for lower electronic states, 2 runs (54 to 59 atoms): 75 to 93 s each on 16 vCPUs (Intel Xeon).", "RPBE single point on a slab in our DFT code, with a search for lower electronic states, 2 runs (54 to 59 atoms): 19 to 42 s each on 16 vCPUs (AMD EPYC, Intel Xeon).", "searches for saddles and their ends with a learned potential, and not DFT (59 atoms): 32 s on one shared H100.", "rev-vdW-DF2 force constants of an adsorbate by finite differences in our DFT code (59 atoms): 1,107 s on 16 vCPUs (Intel Xeon)."]}